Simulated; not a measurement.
{"formula": "Ca2LaPaS6", "space_group": "R3", "property": "band gap", "method": {"name": "HSE06, without phonons or spin–orbit coupling, but for the values that name the coupling", "program": "dft", "known_error": "In our three tests on gaps that end in an empty f level, HSE06 without spin–orbit coupling lay 0 to 1.1 eV above the measured optical gap."}, "notes": ["HSE06's band edges were sought on its k-mesh, at points where the ground state's bands lie at or near their edges, and where its own levels pointed to a narrower gap. So a place that symmetry doesn't fix is usually taken from those bands, and is only rough.", "The change that spin–orbit coupling makes to the gap is from HSE06 made self-consistent with it.", "Coordinates of k are in the reciprocal axes of the conventional cell.", "The remaining notes are on the crystal's structure and ground state.", "Few compounds of Pa have been made, so a missing competing phase is likelier than usual."], "structure": {"cell": {"a": 7.05, "c": 18.613}, "sites": [["Ca", "3a", 0, 0, 0], ["Ca", "3a", 0, 0, 0.4913], ["La", "3a", 0, 0, 0.2051], ["Pa", "3a", 0, 0, 0.6948], ["S", "9b", 0.0064, 0.7154, 0.6025], ["S", "9b", 0.0384, 0.3413, 0.7666]], "relaxed_in": "r²SCAN+rVV10", "starting_structure": "a calculated one from the Alexandria database"}, "values": {"band_gap_eV": 3.36, "gap_type": "indirect", "valence_top_at": "near k = (0.64, −0.41, 0.23)", "conduction_bottom_at": "near k = (0.4, 0.2, 0.5)", "least_direct_gap_eV": 3.39, "least_direct_gap_at": "near k = (0.64, −0.36, 0.34)", "band_gap_with_spin_orbit_eV": 3.16, "least_direct_gap_with_spin_orbit_eV": 3.19}, "ground_state": {"method": "r²SCAN+rVV10", "program": "dft", "energy_above_hull_meV_per_atom": 93, "band_gap_eV": 2.32, "band_gap_with_spin_orbit_eV": 2.13, "magnetic_order": "none"}, "notes_on_the_results": {"notes": ["At their nearest, the two edges' k-points lie 0.22 Å⁻¹ apart."]}, "run_times": {"this_property": ["HSE06 single point with band energies, 2 runs (10 atoms): 71 s (16 k-points, bands at 5 k-points) and 97 s (50 k-points, bands at 4 k-points) on 16 vCPUs (Intel Xeon).", "HSE06+SOC single point with band energies (10 atoms, 16 k-points, bands at 5 k-points): 5.0 min on 16 vCPUs (Intel Xeon).", "Together these used 2.1 vCPU-hours."]}}